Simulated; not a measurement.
{"formula": "NbCoB", "space_group": "Pnma", "property": "magnetic ground state among collinear orders", "method": {"name": "r²SCAN", "program": "dft", "known_error": "On metals of V to Ni other than oxides and halides in our tests, it told rightly whether a magnet has a net moment or is an antiferromagnet in 82 of 96, made strong magnets' net moments 14% too large on average, and gave moments to 13 of 22 that have no magnetic order. Its competing phases and elements may have used any of our builds. Put on one zero, their energies agreed within 0.13 meV per atom in nine of ten, but about one magnetic run in fifty ended in another state."}, "notes": ["The moments are spins alone, and a site's is that within a sphere whose radius is about 0.4 of its atom's shortest bond.", "Moments that are too large can reverse the polarisation's sign, as they do in iron.", "r²SCAN puts the magnetic metals Cr, Fe and Co too low in energy beside many of their compounds, so one that has been made can seem unstable, most of all where that element is among its competing phases.", "In our tests r²SCAN made most magnetic metals' net moments too large, a few by over half. A weak moment can be several times too large, and even a large one may not be real."], "caution": "Some of these results are doubtful; see the notes after them.", "values": {"magnetic_order": "ferromagnetic", "kind_of_order_is_decided_in_this_method": false, "net_moment_μB_per_formula_unit": 0.36, "magnetisation_T": 0.13, "site_moments_μB": {"Co": 0.33}, "spin_polarisation_at_fermi_level_percent": -12, "list_of_orders": [{"order": "parallel spins", "energy_meV_per_magnetic_atom": 0}, {"order": "spins opposed in none of the Co–Co pairs at 2.49 Å and all at 3.87 Å", "energy_meV_per_magnetic_atom": 1.0}, {"order": "no moments", "energy_meV_per_magnetic_atom": 1.1}, {"order": "spins opposed in half of the Co–Co pairs at 2.49 Å and half at 3.87 Å", "energy_meV_per_magnetic_atom": 1.8}]}, "structure": {"cell": {"a": 5.809, "b": 3.331, "c": 6.728}, "sites": [["Nb", "4c", 0.023, 0.25, 0.1821], ["Co", "4c", 0.1428, 0.25, 0.5602], ["B", "4c", 0.2752, 0.25, 0.8819]], "relaxed_in": "r²SCAN", "starting_structure": "a calculated one from the Open Quantum Materials Database"}, "ground_state": {"method": "r²SCAN", "program": "dft", "energy_above_hull_meV_per_atom": 47}, "notes_on_the_results": {"notes": ["By their coarse meshes of k-points, the list's energies can be several meV off.", "The polarisation is averaged over about 0.1 eV, and is negative since it favours the minority spin.", "Another structure of this formula, one built by analogy with a form of NbFeB, in space group P-62m, lies 38 meV per atom below the crystal.", "The magnetic order is undecided, since the lowest states are too close to rank with confidence. One of them has opposed spins and no net moment, and the values are for another. DFT often gives a metal weak moments that the real one lacks, so this one's may not be real.", "This is the lowest state found from 14 collinear starts. The list's distances and energies, per Co, are from rougher runs with fewer k-points, on the structure relaxed from parallel spins. With the two compared states relaxed and with the full k-points, the best other state lies 0.8 meV per Co higher."]}}